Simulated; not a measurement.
{"formula": "Fe5Pd6Cu", "space_group": "Immm", "property": "magnetocrystalline anisotropy and orbital moments", "method": {"name": "r²SCAN with spin–orbit coupling, in the projected form, by second variation, summed by tetrahedra", "program": "dft", "known_error": "On 20 ferromagnetic metals in our tests, given their measured structures and orders, it had the measured easy direction for 16 and the anisotropy constant within a factor of two for 10, but another order can reverse its sign. r²SCAN has no unique form for spins that can tilt. On 60 random magnets with small cells, in the DFT code but with smearing, older PAW data and coarser k-meshes, the spin–orbit part in its multicollinear form, which we trust less, differed from the projected form's by a median of 21%, and had the other sign for 6. In the projected form, second variation came within 10% of self-consistent runs for 56 of the 58 of those that had both."}, "notes": ["The anisotropy field is 2K/M, the magnetic hardness is √(K/μ₀M²), and the bound on the energy product is for a coercivity as large as that field.", "The anisotropy is for 0 K, and includes the dipolar energy. We haven't tested the orbital moments against measurements.", "An element's sites are numbered as they come in the structure.", "The remaining notes are on the crystal's structure and ground state.", "r²SCAN puts the magnetic metals Cr, Fe and Co too low in energy beside many of their compounds, so one that has been made can seem unstable, most of all where that element is among its competing phases.", "r²SCAN can give a metal moments that are too large, or that the real one lacks, and can choose the wrong order."], "values": {"anisotropy_constant_MJ_per_m3": 0.053, "anisotropy_energy_meV_per_magnetic_atom": 0.011, "easy_axis": "b", "hard_axis": "c", "direction_is_clear_of_the_k_point_error": true, "anisotropy_field_T": 0.1, "magnetic_hardness_parameter": 0.2, "bound_on_the_energy_product_kJ_per_m3": 97, "spin_magnetisation_T": 1.29, "orbital_moments_μB": {"spins along b": {"Fe1": 0.069, "Fe2": 0.06, "Fe3": 0.068, "Pd1": 0.031, "Pd2": 0.032, "Cu": 0.006}, "spins along a": {"Fe1": 0.051, "Fe2": 0.065, "Fe3": 0.053, "Pd1": 0.033, "Pd2": 0.033, "Cu": 0.004}}}, "structure": {"cell": {"a": 3.866, "b": 7.301, "c": 11.614}, "sites": [["Fe", "2a", 0, 0, 0], ["Fe", "4i", 0, 0, 0.3275], ["Fe", "4j", 0.5, 0, 0.1602], ["Pd", "4h", 0, 0.241, 0.5], ["Pd", "8l", 0, 0.254, 0.167], ["Cu", "2d", 0.5, 0, 0.5]], "relaxed_in": "r²SCAN", "starting_structure": "a calculated one from the Alexandria database"}, "ground_state": {"method": "r²SCAN", "program": "dft", "energy_above_hull_meV_per_atom": 19, "magnetic_order": "ferromagnetic"}, "notes_on_the_results": {"notes": ["Spin–orbit coupling is added to the collinear state by second variation. In r²SCAN the spin moments within atomic spheres are Fe1 3.30, Fe2 3.41, Fe3 3.28, Pd1 0.35, Pd2 0.36, Cu 0.06 μB. The magnetic atoms are taken to be those of Fe1, Fe2 and Fe3.", "The easiest direction is b. Spins along a cost 0.0108 meV per magnetic atom more, and along c, the hardest, 0.0572. The barrier between the first two is K = 0.053 MJ/m³, to within about 0.023 from the k-points and how they are summed.", "In meV per magnetic atom, the energy along a less that along b is made of +0.047 from spin–orbit coupling in second variation with smearing, +0.003 from removing the smearing and −0.039 from the dipolar fields between the atoms (without a sample's shape). Half the change in each element's spin–orbit energy is Fe +0.071, Pd −0.022, Cu −0.009. That splits what two elements cause together equally between them, and would add up to the first part if second order were exact.", "Orbital moments are means over a site's atoms, projected on orthogonalised (Löwdin) atomic orbitals, in second variation, and positive where parallel to the atom's spin.", "The dipolar part is summed over the spin density of the run without spin–orbit coupling. It leaves out each atom's field on itself, taking an atom to be all the points that lie nearest to it. With touching spheres as the atoms, it would be −0.038 meV per magnetic atom, in place of −0.039.", "In its projected form, r²SCAN sees the spin density only along the direction that is being tested, so a tilt of the spins away from that direction has no exchange field.", "The finest k-mesh has 3,000 points. The directions' energies are summed on it by tetrahedra, which have no smearing but converge more slowly with the k-mesh. The density, the spin and orbital moments and the elements' shares have a Gaussian smearing of 0.1 eV. The PAW data and the cutoff, of 561 eV, are the defaults of the DFT code."]}, "run_times": {"this_property": ["r²SCAN single point (12 atoms, 375 k-points, spin-polarised): 35 s on 8 vCPUs (Intel Xeon).", "NumPy and SciPy, dipolar sum over the spin density: 6 s on 8 vCPUs (Intel Xeon).", "r²SCAN single point with force-theorem magnetic anisotropy, continued from the converged state (12 atoms, 375 k-points, 3,000-point k-mesh for the non-self-consistent bands, spin-polarised): 5.7 min on 8 vCPUs (Intel Xeon).", "Together these used 51 vCPU-minutes."]}}